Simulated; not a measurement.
{"formula": "SrCa2Au3", "space_group": "Cmmm", "property": "relaxed structure and formation energy", "method": {"name": "r²SCAN", "program": "dft", "known_error": "On alloys and other crystals with few anions or none in our tests, it missed measured formation enthalpies by 0.05 eV per atom and volumes by 1.5% on average. Its competing phases and elements may have used any of our builds. Put on one zero, their energies agreed within 0.13 meV per atom in nine of ten, but about one magnetic run in fifty ended in another state."}, "notes": ["A learned potential took the relaxation's first steps, and DFT finished it. No distortion of lower symmetry was looked for, except any that an order of spins or orbitals brings, so the crystal may be unstable against one.", "The values with spin–orbit coupling rest on a further run, with no atom moved. All the others leave it out.", "The hull is built from a list of measured and predicted phases of these elements, in the same method. Most of those were relaxed by a learned potential and then loosely by DFT, which in a few left the potential's cell as it was.", "In our tests the cohesive energies of 22 transition metals missed by 0.4 eV per atom on average, and a compound carries its elements' errors in proportion.", "The states at the Fermi level are averaged over about 0.1 eV.", "A label such as Au1 counts that element's sites, in the structure's order.", "The formation energy is relative to fcc Sr (ferromagnetic in r²SCAN, unlike the real metal; the moments lower that metal by about 8 meV per Sr atom), fcc Ca and fcc Au.", "Our list of phases has no other structure of this formula, so none was compared."], "values": {"formation_energy_eV_per_atom": -0.787, "energy_above_hull_meV_per_atom": 56, "cohesive_energy_eV_per_atom": 3.49, "band_gap_eV": 0.0, "states_at_fermi_level_per_eV_per_atom": 0.67, "unenhanced_sommerfeld_coefficient_mJ_per_K2_per_mol_of_atoms": 1.57, "density_g_per_cm3": 8.47, "volume_Å3_per_atom": 24.79, "magnetic_order": "none", "formation_energy_with_spin_orbit_eV_per_atom": -0.789, "band_gap_with_spin_orbit_eV": 0.0, "states_at_fermi_level_with_spin_orbit_per_eV_per_atom": 0.62, "dimensions_of_bonding": 3, "is_polar": false, "nearest_neighbours_Å": {"Ca–Au": 3.06, "Sr–Au": 3.19}, "neighbours": {"Sr": "8 Au (4 at 3.19 and 4 at 3.29 Å), 4 Ca at 3.68 Å and 2 Sr at 3.68 Å", "Ca": "8 Au (2 at 3.06 and 6 at 3.19 Å), 4 Ca (2 at 3.65 and 2 at 3.68 Å) and 2 Sr at 3.68 Å", "Au1": "4 Sr at 3.19 Å and 4 Ca at 3.19 Å", "Au2": "6 Ca (2 at 3.06 and 4 at 3.19 Å), 2 Sr at 3.29 Å and 2 Au at 3.49 Å"}, "lowest_mixture_of_other_formulas": [{"formula": "CaAu", "space_group": "P2_1/m", "share_of_atoms": 0.667, "formation_energy_eV_per_atom": -0.853, "structure_is_by_analogy": true}, {"formula": "SrAu", "space_group": "P2_1/m", "share_of_atoms": 0.333, "formation_energy_eV_per_atom": -0.822, "structure_is_from": "the Materials Project"}], "energy_above_that_mixture_meV_per_atom": 56}, "structure": {"cell": {"a": 5.199, "b": 15.548, "c": 3.68}, "sites": [["Sr", "2a", 0, 0, 0], ["Ca", "4i", 0, 0.3326, 0], ["Au", "2c", 0.5, 0, 0.5], ["Au", "4j", 0, 0.175, 0.5]], "relaxed_in": "r²SCAN", "before_relaxation": {"source": "a calculated one from the Alexandria database", "space_group": "Cmmm", "cell": {"a": 5.246, "b": 15.641, "c": 3.729}, "sites": [["Sr", "2a", 0, 0, 0], ["Ca", "4i", 0, 0.3325, 0], ["Au", "2c", 0.5, 0, 0.5], ["Au", "4j", 0, 0.1744, 0.5]]}}, "notes_on_the_results": {"notes": ["No lower state came from starting with parallel or opposed spins."]}, "run_times": {"relaxation_and_ground_state": ["The learned potential PET-MAD, first guess at the structure, which DFT may not use (6 atoms): 8 s on 4 vCPUs (AMD EPYC).", "r²SCAN single point, 11 runs: from 8 s (6 atoms, 240 k-points, light settings) to 41 s (12 atoms, 120 k-points, spin-polarised, light settings) on 4 vCPUs (Intel Xeon), summing to 3.3 min.", "r²SCAN single point (12 atoms, 120 k-points, spin-polarised, light settings): 10 s on 16 vCPUs (Intel Xeon).", "r²SCAN relaxation (6 atoms, 240 k-points, 4 steps): 16 s on 4 vCPUs (Intel Xeon).", "r²SCAN relaxation (6 atoms, 560 k-points, 4 steps): 5 s on 16 vCPUs (AMD EPYC).", "r²SCAN single point with band energies (6 atoms, 288 k-points, bands at 236 k-points): 8 s on 16 vCPUs (Intel Xeon).", "r²SCAN single point with density of states (6 atoms, 140 k-points, 1,120-point k-mesh for the density of states): 15 s on 4 vCPUs (Intel Xeon).", "r²SCAN+SOC single point with density of states (6 atoms, 140 k-points, 1,120-point k-mesh for the density of states): 26 s on 16 vCPUs (Intel Xeon).", "Together these used 29 vCPU-minutes."]}}